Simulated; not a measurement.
{"formula": "KBi3O4Cl2", "space_group": "Cmcm", "property": "electric field gradients and quadrupole couplings", "method": {"name": "r²SCAN", "program": "dft", "known_error": "In our tests on 74 crystals, 83 quadrupole couplings of various elements lay typically 10% from the measured ones, and within 25% four times in five, though small ones can be far off."}, "notes": ["The gradients are for atoms at rest. Vzz is the tensor's principal value of largest size. A coupling is the size of eQVzz/h, for the isotope's tabulated quadrupole moment Q (Stone, IAEA, INDC(NDS)-0833, 2021, and for Bi arXiv:2503.19488). A site's number counts its element's sites in the structure's order. The gradients are calculated with harder PAW data than usual, which can change the gradients at elements other than Bi by about a tenth.", "Spin–orbit coupling is left out, which can move the gradients at and beside Bi. In our tests it moved some heavy elements' by next to nothing, and Bi's in Bi₂Se₃ by over half.", "The remaining notes are on the crystal's structure and ground state.", "With spin–orbit coupling a gap in r²SCAN is usually too narrow, so it needn't be nearer the real one than the gap without."], "structure": {"cell": {"a": 5.581, "b": 12.748, "c": 11.09}, "sites": [["K", "4c", 0, 0.1185, 0.25], ["Bi", "4c", 0, 0.838, 0.25], ["Bi", "8f", 0, 0.3373, 0.0061], ["O", "16h", 0.2354, 0.2455, 0.6191], ["Cl", "4a", 0, 0, 0], ["Cl", "4c", 0, 0.4861, 0.25]], "relaxed_in": "r²SCAN", "starting_structure": "a guess, made by putting other elements into another crystal's structure, and relaxing or resizing it with learned potentials"}, "values": {"sites": {"K": {"Vzz_1e21_V_per_m2": 0.49, "asymmetry": 0.62, "isotope": "39K", "quadrupole_coupling_size_MHz": 0.71, "highest_NQR_line_MHz": 0.377}, "Bi1": {"Vzz_1e21_V_per_m2": -25.5, "asymmetry": 0.49, "Vzz_axis": "along b", "isotope": "209Bi", "quadrupole_coupling_size_MHz": 260, "highest_NQR_line_MHz": 42.5}, "Bi2": {"Vzz_1e21_V_per_m2": -33.4, "asymmetry": 0.3, "Vzz_axis": "along b", "isotope": "209Bi", "quadrupole_coupling_size_MHz": 340, "highest_NQR_line_MHz": 56.3}, "O": {"Vzz_1e21_V_per_m2": -7.2, "asymmetry": 0.29, "isotope": "17O", "quadrupole_coupling_size_MHz": 4.46, "highest_NQR_line_MHz": 1.32}, "Cl1": {"Vzz_1e21_V_per_m2": -1.82, "asymmetry": 0.39, "isotope": "35Cl", "quadrupole_coupling_size_MHz": 3.59, "highest_NQR_line_MHz": 1.84}, "Cl2": {"Vzz_1e21_V_per_m2": -0.74, "asymmetry": 0.76, "isotope": "35Cl", "quadrupole_coupling_size_MHz": 1.46, "highest_NQR_line_MHz": 0.794}}}, "ground_state": {"method": "r²SCAN", "program": "dft", "energy_above_hull_meV_per_atom": 0, "magnetic_order": "none"}, "notes_on_the_results": {"notes": ["By Löwdin's projections, Bi1's p orbital along the axis of Vzz holds 0.67 electrons, and the two across it 0.53 each on average; Bi2's p orbital along the axis of Vzz holds 0.69 electrons, and the two across it 0.53 each on average. These counts move charge from anions to cations, so they compare only between sites with like neighbours, and to about 0.03 electron. In our tests an imbalance of under 0.2 electron followed the gradient poorly.", "The remaining notes are on the crystal's structure and ground state.", "Without spin–orbit coupling, a wide gap in r²SCAN of an oxide of Bi is typically within about 10% of the measured edge of absorption."]}, "run_times": {"this_property": ["r²SCAN single point with electric field gradients (20 atoms, 120 k-points, 800 eV cutoff): 75 s on 4 vCPUs (Intel Xeon).", "r²SCAN single point (20 atoms, 120 k-points): 47 s on 4 vCPUs (Intel Xeon).", "Together these used 8.1 vCPU-minutes."]}}